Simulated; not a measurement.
{"formula": "Pb0.633Hg0.367Te", "space_group": "Fm-3m", "property": "random alloy", "of": {"alloy": "Pb1-xHgxTe", "x": 0.367}, "method": {"name": "r²SCAN+rVV10 on a special quasirandom cell of 60 atoms, at 0 K and without the entropy of mixing; the gap is HSE06's without spin–orbit coupling, from that cell's highest filled level to its lowest empty one", "program": "The DFT code, and icet 4.0 for the arrangement"}, "notes": ["The gap is that of one small arrangement, whose outermost levels may lie on a few atoms, so it can differ in a larger cell.", "Neither end member was found to have moments, and the cell was calculated without spin.", "Spin–orbit coupling is left out, which may narrow the gap.", "The distances are means over each shared site's 6 nearest atoms.", "The formation energy is relative to solid Hg, fcc Pb and trigonal Te.", "Our list of phases has no other structure of this formula, so none was compared."], "caution": "Some of these results are doubtful; see the notes after them.", "structure": {"cell": {"a": 6.416}, "sites": [[{"Pb": 0.633, "Hg": 0.367}, "4a", 0, 0, 0], ["Te", "4b", 0.5, 0.5, 0.5]], "relaxed_in": "r²SCAN+rVV10", "starting_structure": "one between the relaxed PbTe and HgTe, both begun in the structure of PbTe, which is a measured one from the Crystallography Open Database"}, "values": {"band_gap_eV": 0.65, "mixing_energy_meV_per_atom": 25.0, "interaction_parameter_eV_per_shared_site": 0.215, "formation_energy_eV_per_atom": -0.309, "density_g_per_cm3": 8.36, "volume_Å3_per_atom": 32.99, "volume_above_vegards_law_percent": 4.3, "mean_nearest_neighbour_distances_Å": {"Pb–Te": 3.25, "Hg–Te": 3.17}}, "ground_state": {"method": "r²SCAN+rVV10", "program": "dft", "energy_above_hull_meV_per_atom": 60}, "notes_on_the_results": {"notes": ["By a learned potential, HgTe would distort in this structure and gain 65 meV per atom. Its energy and volume leave that out, while the alloy's cell was free to distort, so the mixing energy may be too low, and the departure from Vegard's law may be the distortion's.", "Among measured and predicted phases the hull is of PbTe (Fm-3m) and HgTe (F-43m), and lies 35 meV per atom below the end members in this structure, from which the mixing energy is taken.", "The structure is the supercell's average, in PbTe's symmetry, and the atoms lie up to 0.60 Å from its sites. A learned potential took the relaxation's first steps, and DFT finished it."], "on_the_method": {"known_error": "In our tests on 27 semiconductors to which it gave under 1 eV, HSE06 missed the measured gap by 0.2 eV on average."}}, "run_times": {"this_property": ["r²SCAN+rVV10 single point, 7 runs (2 atoms): from 5 s (5×5×5 k-mesh, spin-polarised) to 10 s (8×8×8 k-mesh) on 4 vCPUs, summing to 47 s.", "r²SCAN+rVV10 single point (60 atoms, 60 k-points): 3.6 min on 16 vCPUs (AMD EPYC).", "r²SCAN+rVV10 relaxation, 4 runs (2 atoms): from 11 s (5×5×5 k-mesh, 5 steps) to 14 s (16×16×16 k-mesh, 4 steps) on 4 vCPUs, summing to 52 s.", "r²SCAN+rVV10 relaxation (60 atoms, 3×3×3 k-mesh, 7 steps): 7.9 min on 16 vCPUs (AMD EPYC).", "r²SCAN+rVV10 single point with band energies, 3 runs (2 atoms): from 6 s (5×5×5 k-mesh, bands at 13 k-points) to 8 s (9×9×9 k-mesh, bands at 132 k-points) on 4 vCPUs, summing to 21 s.", "r²SCAN+rVV10 single point with band energies, 2 runs (60 atoms, 18 k-points): 3.2 min (bands at 14 k-points) and 4.2 min (bands at 37 k-points) on 16 vCPUs (AMD EPYC).", "r²SCAN+rVV10+SOC single point with band energies, 2 runs (2 atoms, 5×5×5 k-mesh): 5 s (with a search for the band edges over many further k-points) and 10 s (bands at 9 k-points) on 4 vCPUs (Intel Xeon).", "The learned potential PET-MAD, first guess at the structure, which DFT may not use (2 atoms): 14 s on 4 vCPUs (AMD EPYC).", "The learned potential PET-MAD, relaxations of the shaken end members, with the choice of their supercell (60 atoms): 2.5 min on 4 vCPUs (AMD EPYC).", "icet and the learned potential PET-MAD, search for a special quasirandom structure, and its relaxation to start DFT from (60 atoms): 87 s on 4 vCPUs (AMD EPYC).", "HSE06 single point with band energies (60 atoms, 4 k-points, bands at 2 k-points): 5.8 min on 32 vCPUs (AMD EPYC).", "Together these used 8.6 vCPU-hours.", "Of these, the runs added for a random alloy's supercell (methods run: r²SCAN+rVV10, a learned potential, HSE06) used 8.5 vCPU-hours.", "A calculation may also rest on runs that weren't added for it.", "Its runs, timed or not, include those on its pure end members."]}}